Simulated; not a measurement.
{"formula": "Ba2NiF6", "space_group": "I4/mmm", "property": "Bader charges", "method": {"name": "r²SCAN+U (U = 2.4 eV on Ni), with Bader's analysis of the density", "program": "our DFT code", "known_error": "In our tests on over 100 crystals, our DFT code's and VASP's mean charges of an element differed by 0.01 e in the median, and by about 0.3 e at most, in perchlorates, where our DFT code's match a calculation with all the electrons."}, "notes": ["A Bader charge is not an oxidation state: in a salt it's usually smaller, and in an alloy it also counts how the atoms share the space.", "Our own script averages the atoms' charges, and gives any maximum of the density on a bond between two like atoms of a non-metal or metalloid to those atoms.", "The remaining notes are on the crystal's structure and ground state.", "A real form can lie above another if it is made at high pressure or temperature. DFT can also misrank two forms, as r²SCAN puts rutile above anatase, and hcp Co above bcc.", "In our tests on five chlorides and bromides, the gap in r²SCAN with a U was up to 1.5 eV too narrow. We have tested no fluoride, whose gap may be several eV too narrow.", "r²SCAN+U can choose the wrong magnetic order, or give one to a crystal that really has none."], "values": {"mean_charges_e": {"Ba": 1.72, "Ni": 1.47, "F": -0.82}, "mean_basin_volumes_Å3": {"Ba": 22.9, "Ni": 8.5, "F": 13.3}}, "structure": {"cell": {"a": 4.075, "c": 16.151}, "sites": [["Ba", "4e", 0, 0, 0.3499], ["Ni", "2a", 0, 0, 0], ["F", "4c", 0, 0.5, 0], ["F", "4d", 0, 0.5, 0.25], ["F", "4e", 0, 0, 0.1201]], "relaxed_in": "r²SCAN+U (U = 2.4 eV on Ni)", "starting_structure": "a calculated one from the Materials Project"}, "ground_state": {"method": "r²SCAN+U", "program": "our DFT code", "energy_above_hull_meV_per_atom": 6, "magnetic_order": "antiferromagnetic"}, "notes_on_the_results": {"notes": ["The remaining notes are on the crystal's structure and ground state.", "The crystal lies 6 meV per atom above another structure of this formula, one from our own calculations in space group P-3m1."]}, "run_times": {"this_property": ["Our DFT code, r²SCAN+U single point with Bader charges (18 atoms, 160 k-points, spin-polarised): 22 s on 16 vCPUs (AMD EPYC)."]}}